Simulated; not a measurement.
{"material": "amorphous Al₀.₅Zr₀.₅O₁.₅N₀.₁₇ on GaN", "family": "amorphous insulators on GaN and silicon carbide", "design": {"channel": "GaN", "host": "Zr", "guest": "Al", "share": 0.5, "nitrogen": 0.1}, "what": "one cell of amorphous Al₀.₅Zr₀.₅O₁.₅N₀.₁₇", "formula": "Al21Zr21N7O63", "method": "Quenched from the melt with the learned potential PET-MAD, which also gave the vibrations, and relaxed with its cell in r²SCAN (our DFT code). The gap with vibrations is from one snapshot, so its difference from the gap at rest is noisy. A gap is at Γ. It passes over one filled level for every 20 anions, and up to as many empty ones that are spread over fewer than ten atoms. The optical permittivity is from r²SCAN in VASP.", "check_against_measurements": {"summary": "Barriers for holes were compared with 18 photoemission values from three groups, mostly of simple oxides on GaN. A change of insulator within one group's values was 0.63 eV off, against 1.03 eV for predicting no change, but among the metal oxides alone it was hardly better than predicting no change. Barriers for electrons failed the same check (1.6 eV off, no better than no change), and oxynitrides, the interface's own dipole and the other properties are unchecked.", "properties": {"barrier for holes": {"bar": "missed, with an error in a change of 0.63 eV, where 0.5 was allowed and predicting no change gives 1.03", "least_change_taken_as_resolved": "0.65 eV"}}, "failed": {"barrier for electrons": "an error in a change of 1.63 eV, against a bar of 0.50 and 1.60 for predicting no change"}}, "known_limit": "Against 12 measured cases on GaN and SiC, ten of this method's conduction edges were within about 0.8 eV, as often high as low. MgO's was about 3 eV too low, and that of an oxide of Al and Ti 1.5 eV too high. So a change in the barrier for electrons between insulators was no better than predicting none.", "caveats": ["By our own rule, a cell is partly crystallised if its cations' strongest Bragg peak is over half a perfect crystal's. Glassy ones have 0.15 to 0.4 of it, and some lie between.", "The hybrid's gaps of these glasses can miss those of real films by about 2 eV either way. Silica's is 9.9 eV against a measured 8.9 (Afanas'ev and Stesmans, 2000), and MgO's barriers on GaN are 2.3 eV for holes and 0.1 for electrons, against a measured 1.2 and 2.8 (Supardan and colleagues, 2019)."], "quench_ps": 14.4, "partly_crystallised": false, "density_g_cm3": 4.544, "optical_permittivity_zz": 4.189, "gap_ev": {"r2scan": 3.884, "hse06": 4.864, "dielectric_dependent_pbe0": 5.527, "dielectric_dependent_pbe0_with_vibrations": 5.339}, "cations": {"Al": {"anions_around": 4.762, "median_bond_angstrom": 1.833}, "Zr": {"anions_around": 6.714, "median_bond_angstrom": 2.145}}, "largest_force_left_ev_angstrom": 0.059, "structure_from_learned_potential": {"lattice_angstrom": [[11.033, 0.0, 0.0], [0.0, 11.033, 0.0], [0.0, 0.0, 11.033]], "sites_fractional": [["N", 0.6266, 0.6821, 0.5412], ["O", 0.7395, 0.8299, 0.0867], ["Zr", 0.886, 0.1773, 0.833], ["Zr", 0.9315, 0.8258, 0.143], ["Al", 0.9494, 0.8979, 0.6649], ["O", 0.5449, 0.4593, 0.583], ["O", 0.6605, 0.0647, 0.1987], ["Al", 0.1379, 0.6838, 0.2929], ["Al", 0.3486, 0.4925, 0.0437], ["O", 0.2793, 0.8943, 0.4217], ["Al", 0.7895, 0.0242, 0.2954], ["O", 0.3566, 0.351, 0.9629], ["O", 0.1854, 0.6677, 0.739], ["Al", 0.0439, 0.5534, 0.0813], ["Al", 0.6104, 0.4149, 0.0079], ["Al", 0.1617, 0.9873, 0.4747], ["Zr", 0.0772, 0.6402, 0.5915], ["O", 0.0364, 0.466, 0.595], ["Al", 0.489, 0.6082, 0.6316], ["O", 0.1795, 0.4519, 0.0757], ["O", 0.6879, 0.6565, 0.7949], ["O", 0.2666, 0.4124, 0.311], ["Zr", 0.059, 0.7519, 0.8668], ["Zr", 0.4301, 0.1263, 0.5823], ["O", 0.2415, 0.3414, 0.7707], ["O", 0.4588, 0.2277, 0.2113], ["O", 0.0652, 0.2031, 0.7746], ["Al", 0.3878, 0.9584, 0.3178], ["O", 0.8087, 0.1963, 0.3252], ["O", 0.0662, 0.9223, 0.777], ["O", 0.6506, 0.6545, 0.3015], ["O", 0.8267, 0.2645, 0.6099], ["O", 0.5027, 0.505, 0.09], ["O", 0.3991, 0.0074, 0.7487], ["Zr", 0.6582, 0.337, 0.6817], ["Zr", 0.8407, 0.3391, 0.2094], ["Zr", 0.6504, 0.8157, 0.4164], ["O", 0.5734, 0.3946, 0.8521], ["O", 0.0092, 0.1823, 0.9934], ["O", 0.4372, 0.0869, 0.3987], ["O", 0.7271, 0.5322, 0.0059], ["Al", 0.7714, 0.9093, 0.9526], ["O", 0.051, 0.883, 0.5353], ["O", 0.6687, 0.0122, 0.4109], ["N", 0.6969, 0.3016, 0.0984], ["O", 0.9128, 0.0178, 0.1837], ["Zr", 0.1655, 0.2824, 0.9302], ["Zr", 0.3788, 0.1404, 0.0862], ["O", 0.9229, 0.6725, 0.4573], ["O", 0.9163, 0.844, 0.9492], ["Zr", 0.1562, 0.2663, 0.6191], ["O", 0.3093, 0.6303, 0.9719], ["O", 0.4774, 0.8271, 0.3573], ["O", 0.1131, 0.0737, 0.3437], ["O", 0.1102, 0.9249, 0.0837], ["Al", 0.5738, 0.7512, 0.8495], ["Al", 0.9283, 0.8486, 0.4287], ["N", 0.6056, 0.2254, 0.5239], ["Al", 0.3371, 0.7386, 0.4021], ["O", 0.2494, 0.8412, 0.8922], ["N", 0.2193, 0.0864, 0.6027], ["Zr", 0.7832, 0.672, 0.6498], ["O", 0.1861, 0.6713, 0.4457], ["O", 0.4712, 0.2358, 0.7305], ["O", 0.6511, 0.893, 0.8484], ["O", 0.0344, 0.806, 0.3002], ["O", 0.8413, 0.3554, 0.8425], ["O", 0.5828, 0.0117, 0.6272], ["O", 0.2536, 0.1224, 0.9275], ["O", 0.0594, 0.5465, 0.2568], ["Al", 0.9109, 0.5879, 0.3189], ["Zr", 0.6557, 0.6652, 0.1129], ["Al", 0.8642, 0.475, 0.9433], ["Zr", 0.6627, 0.5178, 0.4345], ["O", 0.5343, 0.7367, 0.0016], ["O", 0.8668, 0.65, 0.1761], ["Al", 0.6724, 0.1437, 0.063], ["Zr", 0.3907, 0.4278, 0.4334], ["O", 0.0204, 0.2682, 0.4912], ["Al", 0.4092, 0.3705, 0.8054], ["O", 0.7759, 0.0697, 0.9605], ["Al", 0.155, 0.3597, 0.2148], ["O", 0.9866, 0.5783, 0.9232], ["O", 0.8086, 0.8541, 0.5593], ["O", 0.9415, 0.4239, 0.0777], ["Al", 0.9039, 0.3873, 0.5312], ["Zr", 0.0794, 0.0879, 0.1449], ["O", 0.325, 0.2984, 0.5389], ["Al", 0.9786, 0.1639, 0.3799], ["O", 0.899, 0.0312, 0.4356], ["N", 0.9539, 0.7291, 0.7094], ["O", 0.6984, 0.1702, 0.7637], ["O", 0.2103, 0.2288, 0.1268], ["O", 0.2869, 0.714, 0.2419], ["O", 0.3924, 0.5231, 0.745], ["O", 0.4003, 0.6113, 0.4864], ["Zr", 0.5652, 0.0548, 0.8104], ["O", 0.0949, 0.7091, 0.0797], ["O", 0.0192, 0.2686, 0.2487], ["O", 0.5327, 0.1185, 0.9824], ["Zr", 0.2213, 0.0119, 0.7853], ["Zr", 0.2663, 0.8158, 0.0748], ["Al", 0.3267, 0.6566, 0.8143], ["O", 0.454, 0.7332, 0.7441], ["O", 0.8725, 0.0338, 0.707], ["O", 0.5494, 0.399, 0.3494], ["Zr", 0.5873, 0.1904, 0.3363], ["O", 0.8082, 0.8542, 0.3132], ["N", 0.8333, 0.4491, 0.3674], ["N", 0.344, 0.9722, 0.1581], ["O", 0.7795, 0.4883, 0.5982], ["Zr", 0.7445, 0.0877, 0.5687]]}, "structure_after_r2scan": {"lattice_angstrom": [[11.272, 0.09, 0.023], [0.09, 10.798, -0.121], [0.023, -0.121, 10.776]], "sites_fractional": [["N", 0.6327, 0.6912, 0.5624], ["O", 0.7398, 0.812, 0.0862], ["Zr", 0.8853, 0.1976, 0.8261], ["Zr", 0.9331, 0.8152, 0.1483], ["Al", 0.9671, 0.9058, 0.6722], ["O", 0.565, 0.4632, 0.6015], ["O", 0.6559, 0.0514, 0.1983], ["Al", 0.1415, 0.6739, 0.2709], ["Al", 0.3403, 0.494, 0.0728], ["O", 0.2913, 0.8927, 0.4201], ["Al", 0.7915, 0.0195, 0.2918], ["O", 0.3459, 0.3544, 0.9763], ["O", 0.1858, 0.6633, 0.7424], ["Al", 0.0017, 0.5498, 0.0727], ["Al", 0.5922, 0.4153, 0.0367], ["Al", 0.1697, 0.9894, 0.4685], ["Zr", 0.0864, 0.6439, 0.5859], ["O", 0.0433, 0.469, 0.5903], ["Al", 0.4819, 0.6006, 0.6274], ["O", 0.1214, 0.4361, 0.0422], ["O", 0.7144, 0.6293, 0.8256], ["O", 0.2752, 0.4503, 0.2222], ["Zr", 0.061, 0.7512, 0.8725], ["Zr", 0.4557, 0.122, 0.5858], ["O", 0.2516, 0.3296, 0.7653], ["O", 0.4321, 0.2511, 0.2375], ["O", 0.0446, 0.2587, 0.765], ["Al", 0.3999, 0.9552, 0.3154], ["O", 0.8048, 0.1914, 0.3218], ["O", 0.083, 0.9255, 0.7858], ["O", 0.6654, 0.6536, 0.318], ["O", 0.8284, 0.2667, 0.621], ["O", 0.4895, 0.5125, 0.1256], ["O", 0.4175, 0.0098, 0.752], ["Zr", 0.6555, 0.3399, 0.7046], ["Zr", 0.829, 0.3418, 0.2068], ["Zr", 0.6553, 0.8189, 0.429], ["O", 0.5576, 0.4007, 0.8767], ["O", 0.0039, 0.1745, 0.9793], ["O", 0.4518, 0.0831, 0.3987], ["O", 0.6986, 0.5387, 0.04], ["Al", 0.7756, 0.9002, 0.9571], ["O", 0.0609, 0.887, 0.5356], ["O", 0.6771, 0.0108, 0.4123], ["N", 0.6701, 0.2931, 0.1235], ["O", 0.915, 0.0135, 0.1791], ["Zr", 0.1552, 0.2884, 0.9207], ["Zr", 0.3707, 0.1564, 0.0906], ["O", 0.9312, 0.6749, 0.4638], ["O", 0.9223, 0.8527, 0.9558], ["Zr", 0.166, 0.2783, 0.6049], ["O", 0.3068, 0.6226, 0.981], ["O", 0.4881, 0.8186, 0.3434], ["O", 0.113, 0.0712, 0.3359], ["O", 0.1226, 0.9144, 0.0711], ["Al", 0.5853, 0.7285, 0.8559], ["Al", 0.9346, 0.8509, 0.4308], ["N", 0.6134, 0.2201, 0.5275], ["Al", 0.342, 0.7305, 0.3924], ["O", 0.2756, 0.8296, 0.8807], ["N", 0.2284, 0.0919, 0.6015], ["Zr", 0.7927, 0.6804, 0.6625], ["O", 0.1952, 0.6625, 0.433], ["O", 0.4751, 0.251, 0.7237], ["O", 0.6695, 0.867, 0.8397], ["O", 0.0411, 0.8029, 0.3015], ["O", 0.7985, 0.3702, 0.8407], ["O", 0.5964, 0.998, 0.6269], ["O", 0.2472, 0.1183, 0.9286], ["O", 0.0618, 0.5227, 0.2655], ["Al", 0.9192, 0.5777, 0.3304], ["Zr", 0.6236, 0.6779, 0.1338], ["Al", 0.8152, 0.5113, 0.9262], ["Zr", 0.6701, 0.5172, 0.4513], ["O", 0.5181, 0.7482, 0.0038], ["O", 0.8862, 0.6355, 0.1818], ["Al", 0.6588, 0.1368, 0.0648], ["Zr", 0.392, 0.4173, 0.3611], ["O", 0.0186, 0.2645, 0.49], ["Al", 0.4041, 0.3753, 0.8139], ["O", 0.7561, 0.0617, 0.9581], ["Al", 0.1313, 0.3733, 0.1977], ["O", 0.9504, 0.5976, 0.9215], ["O", 0.818, 0.861, 0.5647], ["O", 0.8964, 0.4246, 0.0591], ["Al", 0.9083, 0.3862, 0.5395], ["Zr", 0.0772, 0.0834, 0.13], ["O", 0.3044, 0.33, 0.4869], ["Al", 0.9778, 0.1623, 0.3713], ["O", 0.9031, 0.0303, 0.4338], ["N", 0.9627, 0.7368, 0.7119], ["O", 0.6973, 0.1625, 0.7644], ["O", 0.1989, 0.2299, 0.1294], ["O", 0.2918, 0.7137, 0.231], ["O", 0.3833, 0.5225, 0.7409], ["O", 0.4171, 0.599, 0.4645], ["Zr", 0.5837, 0.0349, 0.8174], ["O", 0.0911, 0.6909, 0.0904], ["O", 0.0064, 0.2675, 0.2374], ["O", 0.5217, 0.1195, 0.9821], ["Zr", 0.243, 0.0034, 0.7815], ["Zr", 0.2824, 0.8196, 0.0705], ["Al", 0.3277, 0.6628, 0.8216], ["O", 0.4665, 0.7228, 0.7506], ["O", 0.887, 0.0419, 0.7127], ["O", 0.57, 0.3948, 0.3557], ["Zr", 0.5959, 0.1931, 0.3352], ["O", 0.8148, 0.8487, 0.3139], ["N", 0.8362, 0.4435, 0.3768], ["N", 0.3548, 0.979, 0.1542], ["O", 0.7955, 0.4998, 0.607], ["Zr", 0.7554, 0.087, 0.5707]]}, "run_times": ["r²SCAN and HSE06 on the channel's crystal in our DFT code (4 atoms): 11 s on 16 vCPUs (Intel Xeon).", "melt, quench and vibrations of the glass with PET-MAD, 6 runs (112 atoms): 887 to 1,583 s each on 4 vCPUs (AMD EPYC, Intel Xeon).", "r²SCAN relaxation of the glass in our DFT code, 6 runs (112 atoms): 114 to 957 s each on 16 vCPUs (AMD EPYC).", "levels of the glass in our DFT code, once with HSE06 and twice with dielectric-dependent PBE0, 6 runs (112 atoms): 192 to 459 s each on 16 vCPUs (AMD EPYC, Intel Xeon).", "melt and quench of the insulator on the channel with PET-MAD, 10 runs (294 atoms): 659 to 1,315 s each on 16 vCPUs (AMD EPYC, Intel Xeon).", "r²SCAN relaxation of the stack in our DFT code, 10 runs (384 atoms): 292 to 704 s each on 16 vCPUs (AMD EPYC)."]}